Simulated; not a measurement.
{"formula": "Pr2ThS5", "space_group": "Pnma", "property": "electric field gradients and quadrupole couplings", "method": {"name": "r²SCAN", "program": "our DFT code", "known_error": "In our tests on 74 crystals, 83 quadrupole couplings of various elements lay typically 10% from the measured ones, and within 25% four times in five, though small ones can be far off."}, "notes": ["The gradients are for atoms at rest. Vzz is the tensor's principal value of largest size. A coupling is the size of eQVzz/h, for the isotope's tabulated quadrupole moment Q (Stone, IAEA, INDC(NDS)-0833, 2021). A site's number counts its element's sites in the structure's order.", "Spin–orbit coupling is left out, which can move the gradients at and beside Th. In our tests it moved some heavy elements' by next to nothing, and Bi's in Bi₂Se₃ by over half.", "We haven't compared a gradient at Th with measurement, so the known error doesn't cover it.", "Any hyperfine field from the 4f moments of Pr is left out.", "The remaining notes are on the crystal's structure and ground state.", "Pr is calculated as trivalent, with its 4f electrons held in the core, so their moment and levels are left out. Its PAW file is pslibrary's, regenerated with an added f projector that was set by agreement with VASP.", "The gap in r²SCAN is typically 20 to 30% too narrow, by our tests.", "The ground state's values with spin–orbit coupling are our DFT code's without it, plus the changes that VASP finds in r²SCAN, since our DFT code can't add it with our PAW files that hold 4f electrons in the core."], "values": {"sites": {"Pr": {"Vzz_1e21_V_per_m2": null}, "Th": {"Vzz_1e21_V_per_m2": 15.1, "asymmetry": 0.47, "isotope": "229Th", "quadrupole_coupling_size_MHz": 1136, "highest_NQR_line_MHz": 328}, "S1": {"Vzz_1e21_V_per_m2": 2.89, "asymmetry": 0.8, "Vzz_axis": "along b", "isotope": "33S", "quadrupole_coupling_size_MHz": 4.84, "highest_NQR_line_MHz": 2.67}, "S2": {"Vzz_1e21_V_per_m2": -3.7, "asymmetry": 0.18, "Vzz_axis": "at 19° to its shortest bond (to Th)", "isotope": "33S", "quadrupole_coupling_size_MHz": 6.21, "highest_NQR_line_MHz": 3.12}, "S3": {"Vzz_1e21_V_per_m2": -3.68, "asymmetry": 0.3, "Vzz_axis": "towards a neighbouring Th", "isotope": "33S", "quadrupole_coupling_size_MHz": 6.17, "highest_NQR_line_MHz": 3.13}, "S4": {"Vzz_1e21_V_per_m2": -3.02, "asymmetry": 0.42, "Vzz_axis": "towards a neighbouring Th", "isotope": "33S", "quadrupole_coupling_size_MHz": 5.07, "highest_NQR_line_MHz": 2.61}}}, "structure": {"cell": {"a": 12.16, "b": 8.294, "c": 7.618}, "sites": [["Pr", "8d", 0.1777, 0.0001, 0.0191], ["Th", "4c", 0.4913, 0.25, 0.0741], ["S", "4c", 0.2157, 0.25, 0.3005], ["S", "4c", 0.3138, 0.25, 0.8279], ["S", "4c", 0.4985, 0.25, 0.4566], ["S", "8d", 0.0996, 0.0415, 0.661]], "relaxed_in": "r²SCAN", "starting_structure": "a calculated one from the Materials Project"}, "ground_state": {"method": "r²SCAN", "program": "our DFT code", "energy_above_hull_meV_per_atom": 0, "magnetic_order_without_4f_moments": "none"}, "notes_on_the_results": {"notes": ["In 10²¹ V/m², Vzz comes out as +7.19 (asymmetry 0.72) at Pr. That isn't given as a value, since the 4f electrons are frozen as a round shell, which leaves out their own gradient.", "By Löwdin's projections, S2's p orbital along the axis of Vzz holds 1.61 electrons, and the two across it 1.58 each on average; S3's p orbital along the axis of Vzz holds 1.63 electrons, and the two across it 1.58 each on average; S4's p orbital along the axis of Vzz holds 1.57 electrons, and the two across it 1.55 each on average. These counts move charge from anions to cations, so they compare only between sites with like neighbours, and to about 0.03 electron. In our tests an imbalance of under 0.2 electron followed the gradient poorly."]}, "run_times": {"this_property": ["Our DFT code, r²SCAN single point with electric field gradients (32 atoms, 75 k-points): 15 s on 16 vCPUs (AMD EPYC).", "Our DFT code, r²SCAN single point (32 atoms, 75 k-points): 29 s on 16 vCPUs (AMD EPYC).", "Together these used 12 vCPU-minutes."]}}